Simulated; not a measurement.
{"formula": "RbLiV2O6", "space_group": "C2/c", "property": "refractive index and optical absorption", "method": {"name": "r²SCAN by independent particles, moved to HSE06's gap, without excitons, local fields, phonons or spin–orbit coupling", "program": "dft", "known_error": "In our tests on 54 crystals with direct gaps over 1.2 eV, it missed the refractive index measured below the gap by 3% on average, while Abbe numbers were about a quarter too high, and absorption near the edge was often only half the measured."}, "notes": ["The onsets share the error of HSE06's gap. In our tests on 35 oxides of early transition metals to which it gave over 4 eV, HSE06's gap was always wider than the measured one, mostly an edge of absorption, by 1.0 eV on average.", "Coordinates of k are in the reciprocal axes of the conventional cell.", "The remaining notes are on the crystal's structure and ground state.", "In a chromate or an alkali metal's vanadate, the gap in r²SCAN can be too wide, as four were by 15 to 23% in our tests."], "structure": {"cell": {"a": 10.037, "b": 11.708, "c": 5.826, "beta": 109.46}, "sites": [["Rb", "4e", 0, 0.1116, 0.25], ["Li", "4e", 0, 0.7739, 0.25], ["V", "8f", 0.1832, 0.4207, 0.1572], ["O", "8f", 0.0893, 0.306, 0.0519], ["O", "8f", 0.1466, 0.1116, 0.756], ["O", "8f", 0.151, 0.4741, 0.424]], "relaxed_in": "r²SCAN", "starting_structure": "a calculated one from the Alexandria database"}, "values": {"refractive_index_at_long_wavelengths": 1.85, "electronic_permittivity": 3.42, "refractive_index_at_589_nm": 1.9, "refractive_index_at_589_nm_by_polarisation": {"at 15° from c": 1.84, "along b": 1.91, "at 35° from a": 1.96}, "birefringence_at_long_wavelengths": 0.116, "birefringence_at_589_nm": 0.121, "abbe_number": 23, "onset_of_direct_absorption_at_1_per_μm_eV": 4.49, "onset_above_band_gap_eV": 0.1, "onset_of_direct_absorption_at_10_per_μm_eV": 4.91, "direct_absorption_at_589_nm_per_μm": 0, "efficiency_of_an_ideal_solar_cell_0.5_μm_thick_by_direct_absorption_percent": 0.0}, "ground_state": {"method": "r²SCAN", "program": "dft", "energy_above_hull_meV_per_atom": 34, "magnetic_order": "none"}, "notes_on_the_results": {"notes": ["Every transition is moved up by 1.19 eV, which makes the least direct gap 4.46 eV, as in HSE06. The band gap in HSE06 is 4.39 eV, and without phonons nothing is absorbed between the two.", "The transition across r²SCAN's least direct gap, at the zone-boundary point k = (0, 1, 0), is forbidden or nearly so: its Kane energy 2|p|²/m is under 0.01 eV. The first transition at that point whose mean Kane energy is 1 eV or more lies 0.58 eV higher.", "Some polarisation reaches 1 per μm at 4.46 eV, and at 4.60 eV all of them do, a spread of 0.13 eV. The first polarisation lies nearly perpendicular to the ab plane and the last along b, 90° apart.", "Up to 11 eV, the mean ε₂, smoothed by 0.1 eV, has peaks of 4.7 at 5.8 eV, 3.8 at 6.5 eV, 4.9 at 9.1 eV and 3.8 at 10.3 eV."]}, "run_times": {"this_property": ["HSE06 single point with band energies (20 atoms, 24 k-points, bands at 4 k-points): 12 s on 16 vCPUs (AMD EPYC).", "r²SCAN single point with independent-particle optics (20 atoms, 60 k-points, 30-point k-mesh for the optics, 161 bands, k·p interpolation between the k-points): 1.7 min on 4 vCPUs (Intel Xeon).", "r²SCAN single point with independent-particle optics (20 atoms, 60 k-points, 1 k-point for the optics, 54 empty bands): 36 s on 4 vCPUs (Intel Xeon).", "Together these used 12 vCPU-minutes."]}}